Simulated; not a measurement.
{"formula": "Ca2BrCl3", "space_group": "R-3m", "property": "band gap", "method": {"name": "HSE06, without phonons or spin–orbit coupling, but for the values that name the coupling", "program": "dft"}, "structure": {"cell": {"a": 8.262, "c": 17.484}, "sites": [["Ca", "3a", 0, 0, 0], ["Ca", "9e", 0.5, 0, 0], ["Br", "6c", 0, 0, 0.2406], ["Cl", "18h", 0.1652, 0.8348, 0.5888]], "relaxed_in": "r²SCAN+rVV10", "starting_structure": "a calculated one from the Alexandria database"}, "values": {"band_gap_eV": 6.21, "gap_type": "direct", "valence_top_at": "Γ", "conduction_bottom_at": "Γ", "least_direct_gap_eV": 6.21, "band_gap_with_spin_orbit_eV": 6.16}, "ground_state": {"method": "r²SCAN+rVV10", "program": "dft", "energy_above_hull_meV_per_atom": 24, "band_gap_eV": 5.29, "magnetic_order": "none"}, "notes_on_the_results": {"notes": ["The gap with spin–orbit coupling is HSE06's, less the 0.05 eV that the coupling takes from the gap in r²SCAN on this structure."], "on_the_method": {"known_error": "In our tests on 19 halides to which it gave over 6 eV, HSE06 was 2 eV narrower than the measured gap on average."}}, "run_times": {"this_property": ["HSE06 single point with band energies (12 atoms, 3×3×3 k-mesh, bands at 2 k-points): 15 s on 16 vCPUs (Intel Xeon).", "r²SCAN single point, 2 runs (12 atoms): 5 s (3×3×3 k-mesh) and 8 s (5×5×5 k-mesh) on 4 vCPUs (AMD EPYC).", "r²SCAN single point with band energies, 2 runs (12 atoms, 3×3×3 k-mesh): 6 s (bands at 3 k-points) and 12 s (bands at 42 k-points) on 4 vCPUs (AMD EPYC).", "r²SCAN+SOC single point with band energies (12 atoms, 3×3×3 k-mesh, with a search for the band edges over many further k-points): 11 s on 16 vCPUs (Intel Xeon).", "Together these used 9.0 vCPU-minutes.", "Of these, the runs added for a study of the band edges with spin–orbit coupling (methods run: r²SCAN, r²SCAN+SOC) used 5.0 vCPU-minutes.", "A calculation may also rest on runs that weren't added for it."]}}